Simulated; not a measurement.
{"formula": "Al(OH)2I·2H2O", "space_group": "C2/c", "property": "lattice thermal conductivity", "of": {"temperature_K": 300}, "method": {"name": "the phonons' Boltzmann equation with three-phonon, four-phonon and isotope scattering, and wave-like tunnelling between branches, on forces from r²SCAN+rVV10", "program": "The DFT code, phono3py 4.13 and FourPhonon 1.3, with our own scripts for the force constants", "known_error": "In our tests near 300 K, some in PBEsol, crystals that were too anharmonic for this method or had imaginary modes came out at 0.3 to 4 times the measured value."}, "notes": ["An element's sites are numbered in the order in which the structure lists them.", "Wavevectors q are in the reciprocal axes of the conventional cell.", "The values leave out spin–orbit coupling.", "The remaining notes are on the crystal's structure and ground state.", "The gap in r²SCAN+rVV10 is typically 20 to 30% too narrow, by our tests.", "With spin–orbit coupling a gap in r²SCAN+rVV10 is usually too narrow, so it needn't be nearer the real one than the gap without."], "caution": "Some of these results are doubtful; see the notes after them.", "values": {"conductivity_W_per_m_K": null}, "structure": {"cell": {"a": 9.546, "b": 13.448, "c": 5.171, "beta": 121.73}, "sites": [["Al", "4e", 0, 0.0489, 0.25], ["O", "8f", 0.122, 0.0396, 0.6691], ["O", "8f", 0.1388, 0.1605, 0.2744], ["H", "8f", 0.0899, 0.2127, 0.1188], ["H", "8f", 0.2239, 0.0721, 0.8126], ["H", "8f", 0.2455, 0.1457, 0.2998], ["I", "4e", 0, 0.6468, 0.25]], "relaxed_in": "r²SCAN+rVV10", "starting_structure": "a measured one from the Crystallography Open Database"}, "ground_state": {"method": "r²SCAN+rVV10", "program": "dft", "energy_above_hull_meV_per_atom": 0, "magnetic_order": "none"}, "notes_on_the_results": {"notes": ["The conductivity isn't settled, since the calculation gives its phonons a mean width of 63.6% of their frequencies, counting none as over 100%, which is too wide for the method, whose limit is 8%. That width may be the method's error, since the crystal has stiff bonds, with phonons up to 3746 cm⁻¹, and where such bonds swing, as in a molecular ion, this method can overstate four-phonon scattering. Without four-phonon scattering, whose calculated rates are unsure once they are so high, the mean width would be 3.0%. The fitted force constants give no imaginary phonon.", "Much of the heat would pass by tunnelling between modes, which this method overestimates in a crystal of weakly bound layers, chains or molecules. The solution itself came to 1.42 W/(m K), as a mean over directions. That and the figures below may be far off, and count as no values. In our tests, crystals that were too anharmonic mostly came out at 0.4 to 0.9 times their measured conductivities, but CuI at 4 times. The force constants were fitted to the forces in 70 randomly displaced supercells, with Born charges found by perturbation theory with r²SCAN.", "By direction, the solution came to 1.80 W/(m K) along a, 1.12 along b and 1.07 along c, and its principal values are 1.07, 1.12 and 2.06. The lowest lies 1° from c. The lowest isn't settled, since much of it is tunnelling between modes, which this method overestimates across weakly bound layers or chains. The middle principal value, 1.12, may be too high, since 87% of it is tunnelling between modes, which this method overestimates across weakly bound chains or molecules.", "The heat capacity is 1.95 MJ/(m³ K). In displacements as large as classical thermal motion's, the cubic forces are 18% of the harmonic ones. The strongest bonds set that figure, which says little of a loosely held atom. Over all the modes, most of which carry little heat, the phonons' widths are on average 63.6% of their frequencies, and would be 3.0% without four-phonon scattering. Four-phonon collisions make 73% of the scattering of those that carry the heat.", "Half of the heat is carried by phonons below 36 cm⁻¹, and nine tenths below 116, in a spectrum that reaches 3746 and whose widest gap runs from 1641 to 3394. Half is carried by free paths of over 2.2 nm, in modes that hold 1.4% of the heat capacity. Half is carried by phonons that are faster than 1.8 km/s, and half by those that live longer than 1.4 ps. These medians follow whichever modes still carry the heat, so more scattering can raise them.", "By frequency, in steps of 20 cm⁻¹ from zero, the shares of the heat are 24, 32, 14, 11, 5, 5, 2, 1, 1 and 0%, with 5% above 200. By branch, counted from the lowest at each wavevector, the first 6 carry 28, 26, 6, 5, 10 and 5%, and the other 66 together 19%.", "These are the 8 modes with the largest shares of the heat on this mesh of 270 wavevectors, each with its number of equivalent wavevectors, its frequency, speed and lifetime, and their joint share: branch 2 at q = (0, 1/3, 0), ×2, 19 cm⁻¹, 2.3 km/s, 8.9 ps, 5.0%; branch 2 at q = (0, 0, 1/9), ×2, 19 cm⁻¹, 2.7 km/s, 5.0 ps, 3.5%; branch 2 at q = (1/5, 1/3, −1/9), ×4, 25 cm⁻¹, 2.2 km/s, 3.5 ps, 2.9%; branch 1 at q = (0, 1/3, 0), ×2, 12 cm⁻¹, 1.5 km/s, 12 ps, 2.9%; branch 2 at q = (1/5, 0, 0), ×2, 16 cm⁻¹, 1.8 km/s, 7.8 ps, 2.5%; branch 2 at q = (1/5, 0, −1/9), ×2, 19 cm⁻¹, 2.1 km/s, 5.2 ps, 2.2%; branch 2 at q = (1/5, 1/3, 0), ×4, 26 cm⁻¹, 2.0 km/s, 3.1 ps, 2.2%; branch 1 at q = (1/5, 0, −1/9), ×2, 15 cm⁻¹, 2.0 km/s, 5.6 ps, 2.2%. The modes nearest Γ also stand for the longer waves that the mesh misses, so their shares, and those of the lowest frequencies, depend on the mesh. The four-phonon rates are sampled at random, so the lifetime and share of a mode that is scattered mostly that way can be far off.", "It would be 86% higher without four-phonon scattering, the same with one isotope of each element, and the same by relaxation times. Tunnelling between modes gives 86% of it, or 1.2 W/(m K), which is left out of the shares of the heat above. Our own correction for the longest sound waves, which phono3py's mesh samples poorly, gives 2% of the conductivity. In grains of 100 nm, whose walls scatter every phonon, it is 1.41 W/(m K), or 99% as much. That includes 1.2 W/(m K) of tunnelling, which was calculated again with the walls' scattering added to the modes' widths. Of the heat in those grains, tunnelling aside, half is carried below 37 cm⁻¹ and nine tenths below 117, and the lowest three branches carry 59%. Tunnelling isn't calculated again for the mean values without four-phonon scattering and with one isotope of each element, but is held at 1.2 W/(m K).", "By the fitted force constants, the lowest optical mode at Γ is 27 cm⁻¹, moving the atoms mostly along c, with 84% of its kinetic energy on I and 14% on O (12% on O2); and the lowest mode of the waves that double the cell, at q = (1/2, 1/2, 0), is 22 cm⁻¹, with 57% of its kinetic energy on I, 28% on O (14% on O2 and 14% on O1) and 12% on Al. Under 40 cm⁻¹ the fit can be off by tens of cm⁻¹, and can hide a weak instability. A mode can be low because its atoms are heavy, so these shares needn't show which atom is held most loosely.", "At 300 K its phonons are strongly damped. Heat then also shifts their frequencies, which is left out, and can change the value by a third or more. The widths and the four-phonon share may be too high, and the conductivity too low, since the crystal has stiff bonds, with phonons up to 3746 cm⁻¹, and where such bonds swing, as in a molecular ion, this method can overstate four-phonon scattering. Hydrogen's zero-point motion is large, and its effect on the force constants is left out. In our test, r²SCAN gave LiH 1.5 times its measured conductivity, and NaH 3 times a pressed pellet's.", "In its harmonic spectrum, by frozen waves, a mode at Γ or on the zone's boundary is too soft, beside the calculation's noise, to be sure of its frequency or that it's real."]}, "run_times": {"this_property": ["Drawing of randomly displaced supercells: 3 s on 4 vCPUs (Intel Xeon).", "r²SCAN+rVV10 single point, 74 runs: from 6 s (72 atoms, 4 k-points) to 23 s (120 atoms, 9 k-points) on 16 vCPUs (AMD EPYC), summing to 15 min.", "r²SCAN DFPT permittivity and Born charges with their ground state (24 atoms, 45 k-points, further k-points of its own for the field's response): 14 s on 16 vCPUs (AMD EPYC).", "phono3py and FourPhonon, phonon Boltzmann transport with three-phonon scattering and randomly sampled four-phonon processes, after a fit of force constants to given forces (24 atoms, 270 three-phonon q-points): 6.8 min on 16 vCPUs (Intel Xeon).", "Together these used 5.9 vCPU-hours."]}}